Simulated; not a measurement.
{"formula": "CrCl3", "space_group": "C2/m", "property": "band gap", "method": {"name": "HSE06, without phonons or spin–orbit coupling", "program": "dft", "known_error": "In our tests on 44 magnetic insulators of 3d metals, HSE06 missed the measured gap, mostly an edge of absorption, by 0.7 eV on average, and was usually too wide."}, "notes": ["The least direct gap is taken within one spin.", "HSE06's band edges were sought on its k-mesh, at points where the ground state's bands lie at or near their edges, and where its own levels pointed to a narrower gap. So a place that symmetry doesn't fix is usually taken from those bands, and is only rough.", "Excitations within a partly filled d shell can absorb light far below this gap.", "Coordinates of k are in the reciprocal axes of the conventional cell.", "The remaining notes are on the crystal's structure and ground state.", "r²SCAN+U+rVV10 can choose the wrong magnetic order, or give one to a crystal that really has none."], "caution": "The crystal's structure or ground state is in some doubt; see the notes after the results.", "structure": {"cell": {"a": 5.976, "b": 10.345, "c": 6.086, "beta": 108.55}, "sites": [["Cr", "4g", 0, 0.1666, 0], ["Cl", "4i", 0.2211, 0, 0.2331], ["Cl", "8j", 0.251, 0.3236, 0.2307]], "relaxed_in": "r²SCAN+U+rVV10 (U = 1 eV on Cr)", "starting_structure": "a calculated one from the Materials Project"}, "values": {"band_gap_eV": 3.86, "gap_type": "indirect", "valence_top_at": "zone-boundary point k = (0, 1, 0)", "conduction_bottom_at": "near k = (0.14, 1, 0.36)", "least_direct_gap_eV": 3.92, "least_direct_gap_at": "zone-boundary point k = (0, 1, 0)", "sizes_of_the_largest_moments_within_atomic_spheres_μB": {"Cr": 2.77}}, "measured": ["Measured: optical gap 3.1 eV (monoclinic layered, optical transmission).", "Measured on CrCl3 (R-3): ordered moment 2.86 μB (for Cr, at 5.5 K, by neutron diffraction, on a single crystal).", "Measured on CrCl3 (hexagonal): ordered moment 2.7 μB (for Cr, neutron diffraction)."], "ground_state": {"method": "r²SCAN+U+rVV10", "program": "dft", "energy_above_hull_meV_per_atom": 0, "band_gap_eV": 2.58, "magnetic_order": "ferromagnetic", "kind_of_order_is_decided_in_this_method": false}, "notes_on_the_results": {"notes": ["Both edges belong to the majority spin.", "The remaining notes are on the crystal's structure and ground state.", "The magnetic order is undecided, since the lowest states are too close to rank with confidence.", "The gap depends on the order: in r²SCAN+U+rVV10 and on the same k-points, another state, with opposed spins and no net moment, has a gap that is 0.20 eV wider."]}, "run_times": {"this_property": ["HSE06 single point with band energies (8 atoms, 36 k-points, bands at 7 k-points, spin-polarised): 26 s on 16 vCPUs (AMD EPYC)."]}}